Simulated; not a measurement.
{"formula": "YAg2SnCl8", "space_group": "P2/m", "property": "plasma frequency and Fermi velocity", "method": {"name": "r²SCAN+rVV10", "program": "The DFT code and BoltzTraP2 26.3.1", "known_error": "In our tests on 28 metals, its plasma frequencies missed the measured ones by 13% in the median and were mostly too high, most of all in the magnets Fe and FeSn, at 1.7 and 2.6 times the measured."}, "notes": ["BoltzTraP2 interpolated the bands from 500 irreducible k-points. The sums over the Fermi surface are at 300 K, without spin–orbit coupling. The plasma frequency is Drude's, unscreened. All electrons are taken to have one mean free path λ, which isn't calculated. Correlations that make electrons heavier are left out."], "caution": "The crystal's structure or ground state is in some doubt; see the notes after the results.", "structure": {"cell": {"a": 6.1, "b": 7.963, "c": 6.416, "beta": 93.28}, "sites": [["Ag", "2i", 0, 0.2527, 0], ["Y", "1g", 0.5, 0, 0.5], ["Sn", "1h", 0.5, 0.5, 0.5], ["Cl", "2m", 0.2414, 0, 0.1629], ["Cl", "2n", 0.2347, 0.5, 0.1731], ["Cl", "4o", 0.2676, 0.2493, 0.6566]], "relaxed_in": "r²SCAN+rVV10", "starting_structure": "a calculated one from the Alexandria database"}, "values": {"plasma_frequency_eV": 1.51, "rms_fermi_velocity_1e5_m_per_s": 2.93, "resistivity_times_mean_free_path_1e-16_ohm_m2": 65.2, "lowest_plasma_frequency_eV": 0.58, "highest_plasma_frequency_eV": 2.26, "resistivity_times_mean_free_path_along_best_axis_1e-16_ohm_m2": 29.9, "resistivity_times_mean_free_path_along_worst_axis_1e-16_ohm_m2": 354}, "ground_state": {"method": "r²SCAN+rVV10", "program": "dft", "energy_above_hull_meV_per_atom": 68, "magnetic_order": "none"}, "notes_on_the_results": {"notes": ["The plasma frequency is 2.26 eV along [101], 1.18 along b and 0.58 at 3° from [10−1], with a root mean square of 1.51. On their own k-mesh, these sums have 0.26 states per eV and atom at the Fermi level.", "The resistivity times λ is 29.9 × 10⁻¹⁶ Ω m² along [101], 102 along b and 354 at 3° from [10−1], with a harmonic mean of 65.2.", "The remaining notes are on the crystal's structure and ground state.", "The ground state's Fermi level lies about 0.4 eV below a gap of about 2.6 eV, with 1 hole between them for every 12 atoms.", "In our runs, under 1% of the halogen-rich crystals that began from a measured structure were metals without moments. So the real crystal may distort, split its valences or take moments, and have a gap, though HSE06 seldom opened one in such a metal's own structure."]}, "run_times": {"this_property": ["r²SCAN+rVV10 single point with band energies, 5 runs (12 atoms, 144 k-points): from 11 s (bands at 78 k-points) to 27 s (bands at 320 k-points) on 16 vCPUs (Intel Xeon), summing to 1.8 min.", "BoltzTraP2, band interpolation and Boltzmann transport, 3 runs (12 atoms, 1 band): from 3 s (78 irreducible k-points) to 4 s (500 irreducible k-points) on 4 vCPUs (AMD EPYC), summing to 10 s.", "Together these used 30 vCPU-minutes."]}}